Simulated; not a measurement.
{"formula": "La2Fe2O7", "space_group": "Fd-3m", "property": "magnetic moments under pressure", "method": {"name": "r²SCAN+U (U = 2.5 eV on Fe), from cells of slightly less and more volume with the shape and atoms relaxed, at 0 K", "program": "dft", "known_error": "In our tests of r²SCAN on three strongly magnetic metals, the net moment's fall with pressure was within 12% of the measured one in two of them, but three times too small in YFe₂, and in 29 crystals whose d ln m/d ln V was 1 or more, another meta-GGA found no magnetic order in half, and typically differed by a factor of two in the rest."}, "notes": ["The remaining notes are on the crystal's structure and ground state.", "r²SCAN+U can choose the wrong magnetic order, or give one to a crystal that really has none."], "caution": "The crystal's structure or ground state is in some doubt; see the notes after the results.", "structure": {"origin_choice": 2, "cell": {"a": 10.389}, "sites": [["La", "16c", 0, 0, 0], ["Fe", "16d", 0.5, 0.5, 0.5], ["O", "8a", 0.125, 0.125, 0.125], ["O", "48f", 0.4265, 0.125, 0.125]], "relaxed_in": "r²SCAN+U (U = 2.5 eV on Fe)", "starting_structure": "a guess, made by putting other elements into another crystal's structure, and relaxing or resizing it with learned potentials"}, "values": {"log_moment_slope_with_log_volume": 0.31, "hydrostatic_bulk_modulus_GPa": 165}, "ground_state": {"method": "r²SCAN+U", "program": "dft", "energy_above_hull_meV_per_atom": 135, "magnetic_order": "ferromagnetic"}, "notes_on_the_results": {"notes": ["With 2% less and more volume (steps of 0.02 in ln V), and the shape and atoms relaxed, in the same magnetic order, the pressure changes by +3.44 and −3.15 GPa, which is a bulk modulus of 165 GPa.", "The integral of the spin density's size, which is 0.80 μB per atom, changes by −0.62% when squeezed and by +0.63% when stretched, so d ln m/d ln V is 0.31. The net moment doesn't change.", "The remaining notes are on the crystal's structure and ground state.", "The Fe ions lie on a symmetry axis and, by a rough count from the net moment, may have their d level partly filled, and no run started from a Jahn–Teller distortion that alternates from ion to ion. So r²SCAN+U could have missed a gap that needs such a distortion, or an order of the orbitals or charges.", "The crystal comes out as a metal with its U, which suits insulators: a U favours moments, and an order of charges or orbitals that would open a gap can be missed."]}, "run_times": {"this_property": ["r²SCAN+U relaxation in a fixed cell, 3 runs (22 atoms, 7×7×7 k-mesh, spin-polarised): from 16 s (2 steps) to 18 s (3 steps) on 16 vCPUs (AMD EPYC), summing to 52 s."]}}